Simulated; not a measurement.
{"formula": "MgCdTe2", "space_group": "I-42d", "property": "second-order optical susceptibility", "method": {"name": "r²SCAN perturbation theory to third order, for the electrons at low frequency with the ions held, on the structure from r²SCAN+rVV10", "program": "The DFT code, with our own scripts for the figures over directions", "known_error": "In our tests on 17 crystals with gaps over 1.5 eV in r²SCAN, a main entry was typically 15% from the one measured with infrared light and at worst 3 times it, in NaNO₂, and small entries were far rougher."}, "notes": ["The response has local fields but no excitons, and keeps r²SCAN's own gap, which is about 2.2 eV on its k-mesh, though a mesh can miss the band edges.", "d is half of χ⁽²⁾, in Voigt's notation with x, y and z along a, b and c. Symmetry, and Kleinman's at low frequency, gives the entries that aren't listed, and all change sign in the inverted crystal.", "A powder's d is Kurtz and Perry's root mean square over orientations, which ignores phase matching. The largest d is a size, without its sign.", "A direction in square brackets is a lattice vector's.", "The values leave out spin–orbit coupling.", "The remaining notes are on the crystal's structure and ground state.", "The gap in r²SCAN+rVV10 is typically 20 to 30% too narrow, by our tests.", "With spin–orbit coupling a gap in r²SCAN+rVV10 is usually too narrow, so it needn't be nearer the real one than the gap without."], "values": {"powder_d_pm_per_V": 24.0, "largest_d_with_pump_and_harmonic_polarised_alike_pm_per_V": 32.8, "light_polarised_for_that_d": "along [221]", "d_pm_per_V": {"d14": 28.4}, "refractive_indices_for_light_polarised": {"across c": 2.45, "along c": 2.454}, "miller_ratio_pm_per_V": 0.191}, "structure": {"cell": {"a": 6.471, "c": 12.977}, "sites": [["Mg", "4a", 0, 0, 0], ["Cd", "4b", 0, 0, 0.5], ["Te", "8d", 0.2441, 0.25, 0.125]], "relaxed_in": "r²SCAN+rVV10", "starting_structure": "a calculated one from the Materials Project"}, "ground_state": {"method": "r²SCAN+rVV10", "program": "dft", "energy_above_hull_meV_per_atom": 3, "magnetic_order": "none"}, "notes_on_the_results": {"notes": ["Miller's ratio is the powder's d over the cube of the mean linear susceptibility. The run bounds its own numerical error at 0.04 pm/V in an entry of d."]}, "run_times": {"this_property": ["r²SCAN DFPT Raman tensors and χ⁽²⁾ with their ground state (8 atoms, 4×4×4 k-mesh, 6×6×6 k-mesh for the density and further k-points of its own for the field's response): 5.0 min on 16 vCPUs (AMD EPYC)."]}}